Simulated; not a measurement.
{"material": "amorphous B₅₈Al₄₂ oxide", "nominal_atomic_percent": {"Al": 16.8, "B": 23.2, "O": 60.0}, "how_its_cells_were_made": "The learned potential PET-MAD-S 1.6 cooled 6 melts of about 100 atoms (starting temperature 3300 to 3700 K) at 92 to 100 K/ps, with its pressure corrected to DFT's, to 45% of their starting temperature, and then to 300 K in a few ps. VASP, in r²SCAN+rVV10 without spin, then relaxed each glass's atoms and volume at 0 K. Springs kept the hot anions from pairing. So fast a quench leaves more disorder than a real glass has, and the composition may really crystallise or unmix.", "caution": "Some of these results are doubtful; see the notes after them.", "cells": 6, "density": {"method": "The volume that VASP's r²SCAN+rVV10 gave after the learned potential's quench.", "known_error": "It was 4% from the measured density (root mean square) in 45 oxide glasses and dense films.", "g_per_cm3": 2.44}, "thermal_conductivity": {"method": "Calculated by the harmonic theory of Allen and Feldman, in r²SCAN+rVV10 without spin, by our plane-wave PAW DFT code. That relaxed each cell's atoms again at its volume, to 0.003 eV/Å, and found its force constants by perturbation theory, at 500 eV and Γ. They were interpolated to 4×4×4 wavevectors, with the long-ranged forces of the Born charges. A mode's diffusivity sums its couplings to the others by the heat flux, and we gave that sum's delta function a Gaussian's standard deviation of 1.8 meV, which is four spacings of the lower half of the modes. The modes have Bose–Einstein statistics, and the structure is frozen at every temperature. Anharmonicity, the long free paths of sound waves, any electrons' heat and a film's interfaces are left out.", "known_error": "It usually reads low, and it failed its check on films. For about 55 bulk oxide glasses at room temperature, it gave a median 0.8 of the measured value, and 0.65 to 1.1 for eight in ten. About a quarter of those were measured as diffusivities, which we multiplied by our own heat capacities. For 19 oxide and nitride films the median was 0.8 too, but that range was 0.5 to 1.6, and it predicted the changes between one laboratory's films no better than assuming none. In–Zn and In–Ga–Zn oxides read 0.45 to 0.75, and no oxide of Hf or Zr could be checked. Other temperatures are nearly unchecked, and the cold values can be much lower still, as Si₃N₄'s was at 100 K.", "numerical_tests": "In tests on three to fourteen oxide cells each, other k-points, a higher cutoff or HSE06 moved the value at 300 K by under 2%. Twice the atoms moved Al₂O₃'s by 2%, and SiO₂'s by −1 ± 8%. VASP's force constants, with our own sum, agreed within 3% in two cells.", "at_300_k_w_per_m_k": 0.845, "its_standard_error_over_the_cells": 0.02, "by_cell_at_300_k_w_per_m_k": {"1": 0.962, "2": 0.812, "3": 0.834, "4": 0.802, "5": 0.849, "6": 0.808}, "thermal_diffusivity_at_300_k_mm2_per_s": 0.41, "by_temperature_w_per_m_k": {"100 K": 0.389, "150 K": 0.557, "200 K": 0.681, "250 K": 0.774, "300 K": 0.845, "400 K": 0.942, "500 K": 1.01, "600 K": 1.05}}, "minimum_thermal_conductivity": {"method": "Cahill and Pohl's formula, for comparison, with the speeds of sound from Voigt's averages of VASP's r²SCAN+rVV10 elastic constants. For those a learned potential proposed how the ions follow a strain.", "known_error": "For about 75 oxides and nitrides, the value at 300 K was a median 1.0 times the measured one, and 0.7 to 1.6 for eight in ten. Such cells' Young's moduli average about a fifth under the measured ones, so the speeds are probably a tenth low.", "longitudinal_and_transverse_speeds_km_per_s": [6.02, 3.51], "at_300_k_w_per_m_k": 1.2, "at_high_temperature_w_per_m_k": 1.4}, "thermodynamics": {"method": "Our harmonic sums over the same r²SCAN+rVV10 modes of our DFT code, at constant volume.", "known_error": "They weren't checked against measurements. They leave out anharmonicity, expansion, the glass transition and the configurational entropy.", "heat_capacity_j_per_g_k": {"100 K": 0.289, "150 K": 0.457, "200 K": 0.606, "250 K": 0.735, "300 K": 0.844, "400 K": 1.01, "500 K": 1.13, "600 K": 1.21}, "vibrational_entropy_at_300_k_j_per_k_and_mole_of_atoms": 12.9, "zero_point_energy_mev_per_atom": 114.0}, "vibrations": {"method": "Our sums over the same harmonic r²SCAN+rVV10 modes and Allen–Feldman diffusivities of our DFT code, with the cells pooled. A participation ratio is 1 where all atoms share a mode's energy equally.", "known_error": "They weren't checked against measurements. In four cells of various glasses, VASP's wavenumbers agreed within about 5 cm⁻¹ (root mean square). So small a cell describes the lowest band poorly, and overstates a localised mode's participation ratio.", "columns": ["per cent of the modes", "their mean diffusivity in mm²/s", "per cent of the conductivity at 300 K", "their mean participation ratio at Γ", "per cent of the infrared intensity at Γ, by the Born charges of every cell"], "by_wavenumber_per_cm": {"0 to 100": [4.8, 0.758, 15.4, 0.36, 0.2], "100 to 200": [11.7, 0.532, 25.6, 0.4, 0.9], "200 to 300": [11.8, 0.465, 21.0, 0.41, 2.1], "300 to 400": [9.5, 0.426, 14.0, 0.4, 3.2], "400 to 500": [8.1, 0.336, 8.2, 0.37, 4.1], "500 to 600": [8.5, 0.278, 5.9, 0.37, 5.1], "600 to 700": [10.8, 0.214, 4.7, 0.3, 9.4], "700 to 800": [8.0, 0.216, 2.8, 0.28, 9.0], "800 to 900": [4.7, 0.165, 1.0, 0.22, 5.2], "900 to 1000": [3.8, 0.091, 0.3, 0.15, 4.9], "1000 to 1100": [3.5, 0.076, 0.2, 0.12, 5.3], "1100 to 1200": [2.2, 0.106, 0.1, 0.08, 8.1], "1200 to 1300": [3.7, 0.153, 0.2, 0.12, 9.2], "1300 to 1400": [2.5, 0.159, 0.1, 0.09, 9.4], "1400 to 1500": [3.3, 0.189, 0.1, 0.08, 13.8], "1500 to 1600": [2.5, 0.252, 0.1, 0.09, 8.1], "1600 to 1700": [0.5, 0.127, 0.0, 0.03, 1.8], "2100 to 2200": [0.1, 0.041, 0.0, 0.02, 0.3]}}, "dielectric_response": {"method": "Perturbation theory in r²SCAN+rVV10 by our DFT code, on a shifted 2×2×2 mesh, with the ions' part from the harmonic modes at Γ. One soft mode can dominate that part in a cell, so these are medians over every cell.", "known_error": "These weren't themselves checked against measurements. In 356 oxide cells both constants were a median 2% above those of a method in VASP, whose static constant erred by about 25% against measured oxides. That one was 1.6 to 1.8 times too high for five of nine films with much La or Zr, and only 0.4 to 0.6 of the four highest measured constants, those of Nb₂O₅, SrTa₂O₆, LaLuO₃ and a bismuth borate.", "electronic_dielectric_constant": 2.43, "static_dielectric_constant": 5.46, "mean_born_charges_e": {"Al": 2.79, "B": 2.2, "O": -1.63}}, "notes_on_the_results": {"caution": ["In these cells, as last relaxed in r²SCAN+rVV10 by our DFT code, boron has only two neighbours within 2 Å at 1 of 139 sites. The learned potential's fast quench often leaves such atoms, which a real glass needn't have. In r²SCAN+rVV10, cells with them typically have a harmonic mode at 1,800 to 2,100 cm⁻¹, which cells without them lack."]}, "run_times": ["r²SCAN+rVV10 relaxation, perturbation theory with a field and Allen–Feldman sums in our DFT code, 6 runs (100 atoms): 315 to 446 s each on 16 vCPUs (AMD EPYC)."]}